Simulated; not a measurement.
{"formula": "CaSc4Ir5", "space_group": "P4/mmm", "property": "electric field gradients and quadrupole couplings", "method": {"name": "r²SCAN", "program": "dft", "known_error": "These runs use's own PAW data, which differ from the ground state's."}, "notes": ["The gradients are for atoms at rest. Vzz is the tensor's principal value of largest size. A coupling is the size of eQVzz/h, for the isotope's tabulated quadrupole moment Q (Stone, IAEA, INDC(NDS)-0833, 2021). A site's number counts its element's sites in the structure's order.", "Spin–orbit coupling is left out, which can move the gradients at and beside Ir. In our tests it moved some heavy elements' by next to nothing, and Bi's in Bi₂Se₃ by over half."], "caution": "Some of these results are doubtful; see the notes after them.", "values": {"sites": {"Ca": {"Vzz_1e21_V_per_m2": -1.32, "asymmetry": 0.0, "isotope": "43Ca", "quadrupole_coupling_size_MHz": 1.31, "highest_NQR_line_MHz": 0.28}, "Sc1": {"Vzz_1e21_V_per_m2": 0.19, "asymmetry": 0.0, "isotope": "45Sc", "quadrupole_coupling_size_MHz": 0.984, "highest_NQR_line_MHz": 0.211}, "Sc2": {"Vzz_1e21_V_per_m2": -0.05, "asymmetry": 0.0, "isotope": "45Sc", "quadrupole_coupling_size_MHz": 0.292, "highest_NQR_line_MHz": 0.063}, "Ir1": {"Vzz_1e21_V_per_m2": -1.01, "asymmetry": 0.0, "Vzz_axis": "along c", "isotope": "191Ir", "quadrupole_coupling_size_MHz": 20.0, "highest_NQR_line_MHz": 9.98}, "Ir2": {"Vzz_1e21_V_per_m2": 5.56, "asymmetry": 0.0, "Vzz_axis": "along c", "isotope": "191Ir", "quadrupole_coupling_size_MHz": 110, "highest_NQR_line_MHz": 54.8}, "Ir3": {"Vzz_1e21_V_per_m2": 0.23, "asymmetry": 0.0, "Vzz_axis": "along c", "isotope": "191Ir", "quadrupole_coupling_size_MHz": 4.5, "highest_NQR_line_MHz": 2.25}}}, "structure": {"cell": {"a": 3.22, "c": 16.516}, "sites": [["Ca", "1a", 0, 0, 0], ["Sc", "2g", 0, 0, 0.2062], ["Sc", "2g", 0, 0, 0.4023], ["Ir", "1d", 0.5, 0.5, 0.5], ["Ir", "2h", 0.5, 0.5, 0.1179], ["Ir", "2h", 0.5, 0.5, 0.3074]], "relaxed_in": "r²SCAN", "starting_structure": "a calculated one from the Alexandria database"}, "ground_state": {"method": "r²SCAN", "program": "dft", "energy_above_hull_meV_per_atom": 44, "magnetic_order": "none"}, "notes_on_the_results": {"notes": ["At Ir1, a coarser mesh of k-points changes the gradient by 18%.", "At Ir3, a coarser mesh of k-points changes the gradient by 22%.", "By Löwdin's projections in the DFT code, Ir1's d orbitals hold 8.13 electrons, and dxy + dx²−y² − (dxz + dyz)/2 − dz² is −0.01, with z along the axis of Vzz; Ir2's d orbitals hold 8.18 electrons, and dxy + dx²−y² − (dxz + dyz)/2 − dz² is −0.02, with z along the axis of Vzz; Ir3's d orbitals hold 8.13 electrons, and dxy + dx²−y² − (dxz + dyz)/2 − dz² is −0.01, with z along the axis of Vzz. These counts move charge from anions to cations, so they compare only between sites with like neighbours, and to about 0.03 electron. A positive imbalance makes Vzz more positive, but uneven p orbitals, which aren't counted, often outweigh it.", "The gradient at Ir1, Ir2 and Ir3 is less sure than the known error says.", "At Ca, Sc1 and Sc2, a coarser mesh of k-points may change the gradient by up to a quarter, or by 0.04 × 10²¹ V/m² where it is small."]}, "run_times": {"this_property": ["r²SCAN single point with electric field gradients (10 atoms, 2,352 k-points): 2.8 min on 4 vCPUs (Intel Xeon).", "r²SCAN single point with electric field gradients on a coarser k-mesh as a check (10 atoms, 1,176 k-points): 73 s on 4 vCPUs (Intel Xeon).", "r²SCAN single point (10 atoms, 484 k-points): 26 s on 4 vCPUs (AMD EPYC).", "Together these used 18 vCPU-minutes."]}}